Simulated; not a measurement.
{"formula": "Cd2SnS4", "space_group": "I-4", "property": "Bader charges", "method": {"name": "r²SCAN+rVV10, with Bader's analysis of the density", "program": "our DFT code", "known_error": "In our tests on over 100 crystals, our DFT code's and VASP's mean charges of an element differed by 0.01 e in the median, and by about 0.3 e at most, in perchlorates, where our DFT code's match a calculation with all the electrons."}, "notes": ["A Bader charge is not an oxidation state: in a salt it's usually smaller, and in an alloy it also counts how the atoms share the space.", "Our own script averages the atoms' charges, and gives any maximum of the density on a bond between two like atoms of a non-metal or metalloid to those atoms.", "The values leave out spin–orbit coupling.", "The remaining notes are on the crystal's structure and ground state.", "The gap in r²SCAN+rVV10 is typically 20 to 30% too narrow, by our tests."], "structure": {"cell": {"a": 5.589, "c": 11.254}, "sites": [["Cd", "2a", 0, 0, 0], ["Cd", "2c", 0, 0.5, 0.25], ["Sn", "2b", 0, 0, 0.5], ["S", "8g", 0.2153, 0.2626, 0.6319]], "relaxed_in": "r²SCAN+rVV10", "starting_structure": "a calculated one from the Open Quantum Materials Database"}, "values": {"mean_charges_e": {"Cd": 0.91, "Sn": 1.58, "S": -0.85}, "mean_basin_volumes_Å3": {"Cd": 20.2, "Sn": 18.4, "S": 29.2}}, "ground_state": {"method": "r²SCAN+rVV10", "program": "our DFT code", "energy_above_hull_meV_per_atom": 40, "magnetic_order": "none"}, "run_times": {"this_property": ["Our DFT code, r²SCAN+rVV10 single point with Bader charges (7 atoms, 245 k-points): 55 s on 4 vCPUs (Intel Xeon)."]}}